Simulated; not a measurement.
{"property": "charge levels of a point defect", "host": "zinc-blende InP", "formula": "InP", "space_group": "F-43m", "defect": "O on a site of P", "symbol": "O_P", "method": "The defects' values and the gaps are calculated by DFT, and not measured. The main ones are the hybrid HSE06's, with r²SCAN's beside them where those were obtained. The program is the DFT code, a plane-wave PAW code, at 420 eV, with one mean-value k-point in each supercell. In every functional the cell is held at r²SCAN's lattice, and the host's sites and the distances between them are r²SCAN's. At each charge r²SCAN relaxed many starts in the small cell (sites, bonds made or broken, spins and random moves), and the best of those in the main cell. HSE06 then relaxed the best few at the charges that might be stable, with further starts where a carrier might settle on one atom. In the main cell the lowest states' energies add r²SCAN's change from that k-point to a 2×2×2 mesh. Charged cells have Kumagai and Oba's correction (Phys. Rev. B 89, 195205), by our own code, with the static permittivity. Band edges are the perfect crystal's in the same functional, a hybrid's from a coarse mesh plus r²SCAN's change to a fine one, and they aren't shifted to the measured gap. As a check of the size, r²SCAN's lowest structures were relaxed again in the large cell. There is no spin–orbit coupling, dispersion term or vibrational energy. Each run's spin is collinear and fixed. Open shells with no net spin were tried only on dangling bonds in a covalent crystal, or where some moments had turned over by themselves. Holes on separate anions were mostly tried only with parallel spins, so their net spin is undecided.", "known_error": "Against 60 measured levels of pairs, most of them in Si and none a deep one in an oxide, this method's HSE06 missed by 0.09 eV on average and by at most 0.42, so close levels or spins may be in the wrong order, and 14 of the 60 came out metastable or at or beyond a band's edge. Against 18 measured binding energies HSE06 missed by 0.21 eV on average and by at most 0.74, nearly always binding too strongly. Other functionals' values weren't checked against measurements. Levels in wide-gap oxides and nitrides are probably less sure, since they move with the share of exact exchange. The large cell moved about 95% of r²SCAN's levels and bindings by 0.09 eV or less, though it tends to move a layered host's further. Searching 61 defects again, with three times the random moves, found a lower state in HSE06 for 5 of them, by 0.2 to 0.5 eV, and at 7 of 183 stable charges.", "definitions": "Each charge has the lowest sites, shape and spin that were found for it, so a level may join states on unlike sites. Levels are thermodynamic. Stable charges, structures and unlabelled values are HSE06's. A level at or just beyond an edge is of a localised state, and may lie inside the real gap, above all where HSE06's is too narrow. Another functional's values are for the same charges, from its own valence band, and may lie outside its own gap. They're left out where no such state was obtained in it, or its lowest isn't counted. A state isn't counted if a carrier has over 30% of its weight spread on the far half of the atoms, so shallow, hydrogen-like levels are missing, and such a donor or acceptor shows as charged across the gap. Nor is one in which the host breaks down at an extreme charge, by joining its anions with more holes than the parts bring or by further atoms leaving their sites, though most that have a milder charge's shape do count, as do most pairs with v_O at +2. Such states weren't searched in full. A state's energy is its cell's less the perfect cell's, with its electrons exchanged at the valence band's top and no reservoir for its atoms. Its nearest atoms are in Å from its middle. An atom's moment is the spin in its share of the cell, which can be a neighbour's dangling bond's. A small v is a vacancy.", "notes_with_values_in_HSE06_unless_they_name_another_method": [], "band_gap_eV": {"HSE06": 1.35, "r2SCAN": 1.03}, "stable_charges_in_HSE06": [1, 0], "charge_transition_levels": [{"transition": "(+1/0)", "above_valence_band_eV": {"HSE06": 1.14, "r2SCAN": 0.87, "r2SCAN_in_the_large_cell": 0.86}, "below_conduction_band_in_HSE06_eV": 0.21}], "levels_at_or_just_beyond_an_edge_in_HSE06": [{"transition": "(0/-1)", "above_valence_band_eV": {"HSE06": 1.43, "r2SCAN": 1.14, "r2SCAN_in_the_large_cell": 1.12}, "below_conduction_band_in_HSE06_eV": -0.08}], "states": [{"method": "HSE06, with r²SCAN's change to the finer mesh in its energy", "charge": 1, "stable_for_fermi_levels_eV": [0.0, 1.14], "net_spin_μB": 0, "structure": "One O lies on a 4-fold site of P, with 4 In at 2.35 to 2.37 Å.", "energy_eV": {"HSE06": 190.146}, "of_which_Kumagai_Oba_correction_eV": 0.06, "nearest_atoms": ["O 0.00 0.00 0.00", "In 1.36 -1.36 1.36", "In -1.36 1.36 1.36", "In -1.36 -1.36 -1.37", "In 1.37 1.37 -1.37"]}, {"method": "HSE06, with r²SCAN's change to the finer mesh in its energy", "charge": 0, "stable_for_fermi_levels_eV": [1.14, 1.35], "net_spin_μB": 1, "structure": "One O lies on a 4-fold site of P, with 4 In at 2.30 to 2.32 Å. Its largest moments, in μB, are 0.10 on O.", "energy_eV": {"HSE06": 191.288}, "of_which_Kumagai_Oba_correction_eV": 0, "nearest_atoms": ["O 0.00 0.00 0.00", "In 1.33 -1.33 1.33", "In -1.33 -1.33 -1.33", "In 1.33 1.34 -1.33", "In -1.34 1.34 1.33"]}, {"method": "HSE06, with r²SCAN's change to the finer mesh in its energy", "charge": -1, "stable_for_fermi_levels_eV": null, "net_spin_μB": 0, "structure": "One O lies on a 4-fold site of P, with 4 In at 2.26 to 2.28 Å.", "energy_eV": {"HSE06": 192.718}, "of_which_Kumagai_Oba_correction_eV": 0.099}], "search": {"charges_tried": [-3, -2, -1, 0, 1, 2, 3], "r2SCAN_relaxations_in_the_small_cell": 411, "r2SCAN_relaxations_in_the_main_cell": 31, "HSE06_relaxations": 5}, "host_crystal": {"lattice": "relaxed in r²SCAN", "primitive_cell_Å": ["2.9536 -2.9536 0.0000", "-2.9536 0.0000 -2.9536", "2.9536 2.9536 0.0000"], "atoms_Å": ["In 0.0000 0.0000 0.0000", "P 1.4768 -1.4768 -1.4768"], "static_permittivity_in_r2SCAN_xx_yy_zz": [12.7, 12.7, 12.7], "supercells": {"small": {"atoms": 64, "nearest_image_Å": 11.8}, "main": {"atoms": 216, "nearest_image_Å": 17.7, "matrix": [[-3, -6, -3], [-3, 0, 3], [-3, 0, -3]], "k_point": [0.23, -0.23, -0.25]}, "large": {"atoms": 512, "nearest_image_Å": 23.6}}}, "run_times": ["search of many r²SCAN relaxations, four at a time, in the small cell, 7 runs (64 atoms): 796 to 1,842 s each on 16 vCPUs (AMD EPYC).", "r²SCAN relaxation, in the main cell, 32 runs: 4 to 19 s each on one H100.", "HSE06 band edges, in the primitive cell (2 atoms): 10 s on 32 vCPUs (AMD EPYC).", "r²SCAN band edges, in the primitive cell, 2 runs (2 atoms): 5 to 24 s each on 32 vCPUs (AMD EPYC).", "HSE06 relaxation, in the main cell, 6 runs: 12 to 29 s each on one H100.", "r²SCAN single point, in the main cell on 2×2×2 k-points, 17 runs: 8 to 15 s each on one H100.", "r²SCAN single point, in the main cell, 5 runs: 4 to 6 s each on one H100.", "r²SCAN relaxation, in the large cell, 4 runs: 12 to 29 s each on one H100."]}